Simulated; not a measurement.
{"material": "amorphous Sc₀.₇Al₀.₃O₁.₅ on InSb", "family": "amorphous insulators on silicon, germanium and other cubic channels", "design": {"channel": "InSb", "host": "Sc", "guest": "Al", "share": 0.3, "nitrogen": 0}, "what": "one periodic stack of amorphous Sc₀.₇Al₀.₃O₁.₅ and InSb(001), with two interfaces", "formula": "Al24In48Sc56O132Sb40", "method": "A stack is periodic, with two abrupt interfaces on InSb(001), and has no native oxide, interlayer, hydrogen or fixed charge. Both of the channel's faces end in In. The insulator has just enough extra anions to take the electrons of the faces' cut bonds. The insulator was melted and quenched between the faces by the learned potential PET-MAD, with every mass set to 25 u, under restraints that keep the channel whole, its back bonds free of anions, the anions apart and the film unpolarised. Then r²SCAN relaxed it for up to about eight steps at one k-point, with the channel's inner planes held, and lined up the two sides by the potentials at their atoms. The insulator's edges are medians over 6 cells of the glass alone, which PET-MAD quenched and r²SCAN relaxed. They are from PBE0 with 1/ε∞ of exact exchange, in one snapshot of PET-MAD's zero-point and 300 K vibrations. The channel's edges are HSE06's at r²SCAN's lattice, with the valence edge raised as spin–orbit coupling raises r²SCAN's. The code is our DFT code, but for the channel's lattice and spin–orbit shift and the glass's ε∞, which are VASP's.", "check_against_measurements": {"summary": "This method failed its check, against internal photoemission from one group on 12 channels and photoemission from seven groups on silicon. Between channels, a change in the insulator's conduction edge over the channel's valence edge was 0.68 eV off (root mean square), where 0.5 was allowed and predicting no change gives 0.70. A change of insulator was 0.69 eV off for electrons, against 0.64, and 0.87 for holes, against 0.92. Without silica, both were about twice as far off as predicting no change. Against internal photoemission, the conduction edges of insulators other than silica lay 0.5 eV too low on silicon, on average, and 0.5 eV too high on germanium. Barriers for holes were 0.7 eV too high on average, and Al₂O₃'s and HfO₂'s on silicon 0.9 to 2.3 eV too high. Nine of the alloy channels weren't compared, SiGe among them. The channel's gap, which the barrier for electrons subtracts, is unchecked, as are the density, the permittivity and the bonds.", "properties": {}}, "caveats": ["The potential feels no long-range field, and it sets where the ions near the interface end up, and so the interface's dipole. Melting eight pairs again in r²SCAN moved their mean barriers by up to 0.7 eV, and the standard errors leave that out.", "A stack has a gap if r²SCAN gives it over 0.3 eV at its one k-point. The others are averaged in, and the mean is unsound if they are the majority.", "By our own rule, a cell is partly crystallised if its cations' strongest Bragg peak is over half a perfect crystal's. Glassy ones have 0.15 to 0.4 of it, and some lie between.", "The hybrid's gaps of these glasses can miss those of real films by about 2 eV either way. Silica's is 9.9 eV against a measured 8.9 (Afanas'ev and Stesmans, 2000)."], "caution": "Some of these results are doubtful; see the notes after them.", "this_stack": {"electron_barrier_ev": 3.53, "hole_barrier_ev": 2.751, "r2scan_gap_at_one_k_point_ev": 0.902}, "mean_of_all_stacks": {"electron_barrier_ev": 3.36, "hole_barrier_ev": 2.921, "percent_with_a_gap": 100.0}, "partly_crystallised": false, "strongest_bragg_peak_of_the_cations": 0.232, "mean_atom_of_the_channel_faces": {"bonds_to_insulator_anions": 2.25, "bonds_to_insulator_cations": 0.562, "bonds_along_the_face": 0.0, "share_with_under_four_bonds": 0.0}, "largest_force_left_ev_angstrom": 0.119, "quench_ps": 14.1, "structure_from_learned_potential": {"lattice_angstrom": [[13.113, 0.0, 0.0], [0.0, 13.113, 0.0], [0.0, 0.0, 34.845]], "sites_fractional": [["In", 0.0325, 0.0022, 0.484], ["In", 0.2108, 0.2385, 0.4678], ["In", 0.9948, 0.4981, 0.4682], ["In", 0.2674, 0.7526, 0.4736], ["In", 0.5143, 0.0157, 0.4851], ["In", 0.779, 0.2938, 0.4592], ["In", 0.5854, 0.5383, 0.4765], ["In", 0.7337, 0.7777, 0.4563], ["Sb", 0.1173, 0.3801, 0.4186], ["Sb", 0.3756, 0.1286, 0.4325], ["Sb", 0.1377, 0.8809, 0.4269], ["Sb", 0.389, 0.6134, 0.431], ["Sb", 0.6257, 0.3896, 0.4186], ["Sb", 0.8844, 0.1171, 0.4324], ["Sb", 0.6, 0.9021, 0.4179], ["Sb", 0.8787, 0.6404, 0.4238], ["In", 0.9932, 0.2427, 0.377], ["In", 0.2587, 0.007, 0.3782], ["In", 0.0086, 0.7587, 0.3771], ["In", 0.2576, 0.506, 0.3777], ["In", 0.4912, 0.2448, 0.3776], ["In", 0.7546, 0.0071, 0.3778], ["In", 0.4926, 0.7458, 0.3775], ["In", 0.7623, 0.5132, 0.3747], ["Sb", 0.125, 0.125, 0.3293], ["Sb", 0.375, 0.375, 0.3293], ["Sb", 0.125, 0.625, 0.3293], ["Sb", 0.375, 0.875, 0.3293], ["Sb", 0.625, 0.125, 0.3293], ["Sb", 0.875, 0.375, 0.3293], ["Sb", 0.625, 0.625, 0.3293], ["Sb", 0.875, 0.875, 0.3293], ["In", 0.0, 0.0, 0.2822], ["In", 0.25, 0.25, 0.2822], ["In", 0.0, 0.5, 0.2822], ["In", 0.25, 0.75, 0.2822], ["In", 0.5, 0.0, 0.2822], ["In", 0.75, 0.25, 0.2822], ["In", 0.5, 0.5, 0.2822], ["In", 0.75, 0.75, 0.2822], ["Sb", 0.125, 0.375, 0.2352], ["Sb", 0.375, 0.125, 0.2352], ["Sb", 0.125, 0.875, 0.2352], ["Sb", 0.375, 0.625, 0.2352], ["Sb", 0.625, 0.375, 0.2352], ["Sb", 0.875, 0.125, 0.2352], ["Sb", 0.625, 0.875, 0.2352], ["Sb", 0.875, 0.625, 0.2352], ["In", 0.0, 0.25, 0.1882], ["In", 0.25, 0.0, 0.1882], ["In", 0.0, 0.75, 0.1882], ["In", 0.25, 0.5, 0.1882], ["In", 0.5, 0.25, 0.1882], ["In", 0.75, 0.0, 0.1882], ["In", 0.5, 0.75, 0.1882], ["In", 0.75, 0.5, 0.1882], ["Sb", 0.125, 0.125, 0.1411], ["Sb", 0.375, 0.375, 0.1411], ["Sb", 0.125, 0.625, 0.1411], ["Sb", 0.375, 0.875, 0.1411], ["Sb", 0.625, 0.125, 0.1411], ["Sb", 0.875, 0.375, 0.1411], ["Sb", 0.625, 0.625, 0.1411], ["Sb", 0.875, 0.875, 0.1411], ["In", 0.004, 0.9956, 0.0924], ["In", 0.2443, 0.2537, 0.0941], ["In", 0.991, 0.5103, 0.0938], ["In", 0.254, 0.748, 0.0921], ["In", 0.505, 0.9945, 0.0906], ["In", 0.7373, 0.2608, 0.0966], ["In", 0.5018, 0.5001, 0.0918], ["In", 0.7527, 0.7554, 0.0893], ["Sb", 0.1371, 0.4027, 0.0522], ["Sb", 0.3564, 0.1097, 0.0475], ["Sb", 0.1251, 0.8645, 0.0409], ["Sb", 0.3924, 0.6406, 0.0426], ["Sb", 0.61, 0.3601, 0.0451], ["Sb", 0.8768, 0.146, 0.0527], ["Sb", 0.6373, 0.8897, 0.0331], ["Sb", 0.8725, 0.626, 0.0407], ["In", 0.9775, 0.3043, 0.0139], ["In", 0.217, 0.0137, 0.9935], ["In", 0.0406, 0.7051, 0.9927], ["In", 0.2727, 0.513, 0.9952], ["In", 0.4269, 0.2651, 0.0005], ["In", 0.7576, 0.0606, 0.9951], ["In", 0.5504, 0.7208, 0.9876], ["In", 0.7492, 0.4751, 0.9976], ["O", 0.8552, 0.6479, 0.5317], ["Al", 0.5401, 0.1469, 0.556], ["Sc", 0.9569, 0.9065, 0.6628], ["O", 0.9222, 0.5936, 0.63], ["Sc", 0.1818, 0.0521, 0.6164], ["Sc", 0.9692, 0.579, 0.5677], ["Sc", 0.3693, 0.363, 0.9255], ["Sc", 0.5593, 0.0272, 0.8786], ["O", 0.5277, 0.504, 0.8891], ["O", 0.4555, 0.682, 0.8561], ["O", 0.1907, 0.7365, 0.5248], ["O", 0.8688, 0.9665, 0.6216], ["O", 0.0385, 0.3028, 0.9562], ["Sc", 0.004, 0.1273, 0.9362], ["O", 0.4805, 0.3358, 0.7328], ["Sc", 0.9786, 0.0598, 0.8479], ["O", 0.504, 0.3426, 0.9544], ["O", 0.5074, 0.5992, 0.6718], ["O", 0.0802, 0.726, 0.8565], ["O", 0.0526, 0.0068, 0.9075], ["O", 0.0009, 0.7324, 0.5743], ["O", 0.2547, 0.1655, 0.735], ["O", 0.218, 0.0747, 0.6721], ["O", 0.7211, 0.3171, 0.5192], ["Sc", 0.1717, 0.4489, 0.5482], ["O", 0.3644, 0.8739, 0.8457], ["O", 0.8995, 0.0187, 0.7002], ["O", 0.2704, 0.0036, 0.9364], ["O", 0.7705, 0.3769, 0.776], ["O", 0.6132, 0.7588, 0.643], ["O", 0.8077, 0.595, 0.7758], ["Sc", 0.3807, 0.6165, 0.9009], ["O", 0.7699, 0.6039, 0.6841], ["Sc", 0.3887, 0.84, 0.7299], ["O", 0.6963, 0.7672, 0.8788], ["O", 0.481, 0.2715, 0.551], ["Sc", 0.1308, 0.3696, 0.7881], ["Sc", 0.1611, 0.3848, 0.6315], ["Al", 0.8631, 0.4714, 0.773], ["Sc", 0.4564, 0.9687, 0.5859], ["O", 0.2442, 0.1638, 0.5797], ["Sc", 0.5956, 0.3986, 0.7604], ["O", 0.1722, 0.7055, 0.6663], ["O", 0.0714, 0.2543, 0.7516], ["O", 0.1138, 0.1286, 0.9808], ["Sc", 0.2853, 0.5967, 0.7772], ["Sc", 0.1141, 0.8216, 0.5661], ["O", 0.6511, 0.2118, 0.5824], ["O", 0.3561, 0.7346, 0.7757], ["O", 0.2451, 0.7786, 0.5949], ["Al", 0.5272, 0.7585, 0.5209], ["O", 0.8961, 0.2261, 0.5602], ["O", 0.2321, 0.8539, 0.7132], ["Sc", 0.9583, 0.1223, 0.7519], ["Sc", 0.1891, 0.2491, 0.9554], ["Sc", 0.6343, 0.8601, 0.7613], ["Sc", 0.7379, 0.8752, 0.6225], ["O", 0.3147, 0.9704, 0.6152], ["O", 0.8456, 0.7889, 0.6527], ["Al", 0.0127, 0.9023, 0.763], ["Al", 0.1828, 0.0441, 0.8924], ["O", 0.532, 0.3741, 0.8115], ["O", 0.3448, 0.1998, 0.9465], ["Sc", 0.5511, 0.5037, 0.9478], ["O", 0.7272, 0.7548, 0.7366], ["O", 0.5639, 0.886, 0.5188], ["Sc", 0.3303, 0.8706, 0.9023], ["O", 0.6047, 0.7345, 0.7992], ["Al", 0.7839, 0.0142, 0.7806], ["O", 0.1293, 0.6394, 0.7735], ["O", 0.007, 0.6325, 0.7108], ["O", 0.3877, 0.781, 0.6683], ["O", 0.4454, 0.0546, 0.5374], ["Al", 0.4348, 0.0415, 0.7869], ["O", 0.497, 0.9515, 0.6433], ["O", 0.0071, 0.1548, 0.8058], ["O", 0.7168, 0.6154, 0.6068], ["Al", 0.7959, 0.0887, 0.9149], ["O", 0.0168, 0.4314, 0.6563], ["O", 0.1302, 0.5724, 0.9712], ["O", 0.8799, 0.2466, 0.7157], ["Al", 0.3824, 0.0939, 0.917], ["O", 0.5556, 0.6949, 0.5639], ["O", 0.8169, 0.3568, 0.648], ["O", 0.526, 0.1387, 0.6819], ["O", 0.103, 0.9114, 0.6306], ["Sc", 0.2364, 0.2508, 0.864], ["Sc", 0.3532, 0.6257, 0.6669], ["O", 0.1405, 0.1764, 0.9049], ["O", 0.129, 0.2708, 0.6684], ["O", 0.5021, 0.0855, 0.8297], ["Sc", 0.3956, 0.0641, 0.6624], ["O", 0.0077, 0.8418, 0.716], ["Sc", 0.9209, 0.086, 0.5918], ["O", 0.6263, 0.5816, 0.9891], ["O", 0.9515, 0.7632, 0.7809], ["O", 0.4791, 0.1171, 0.6037], ["O", 0.514, 0.159, 0.9013], ["Sc", 0.6263, 0.6576, 0.7047], ["O", 0.056, 0.5213, 0.5214], ["O", 0.6551, 0.5485, 0.8332], ["O", 0.8207, 0.0406, 0.5486], ["O", 0.308, 0.5314, 0.5452], ["O", 0.3042, 0.1037, 0.875], ["O", 0.8723, 0.4474, 0.5661], ["Al", 0.0639, 0.731, 0.8065], ["Sc", 0.025, 0.3318, 0.7056], ["O", 0.3825, 0.9824, 0.7107], ["O", 0.1957, 0.3207, 0.518], ["O", 0.1222, 0.8474, 0.7899], ["Sc", 0.2292, 0.9231, 0.8232], ["O", 0.0655, 0.0805, 0.5793], ["O", 0.0878, 0.0228, 0.7501], ["O", 0.6838, 0.9557, 0.6655], ["O", 0.3833, 0.6087, 0.6093], ["Sc", 0.4988, 0.2397, 0.8485], ["O", 0.2897, 0.3374, 0.7075], ["O", 0.8728, 0.0421, 0.9538], ["Sc", 0.7049, 0.9447, 0.538], ["O", 0.2945, 0.3538, 0.9846], ["Sc", 0.1563, 0.1336, 0.7873], ["O", 0.6219, 0.3176, 0.8725], ["O", 0.1383, 0.047, 0.8389], ["Al", 0.6743, 0.6185, 0.7893], ["Al", 0.766, 0.0249, 0.6951], ["O", 0.1912, 0.9, 0.8804], ["O", 0.3787, 0.31, 0.8705], ["O", 0.7131, 0.9323, 0.8101], ["O", 0.058, 0.5176, 0.9018], ["Sc", 0.3088, 0.6841, 0.558], ["O", 0.8013, 0.867, 0.4968], ["Al", 0.7787, 0.2577, 0.7528], ["O", 0.9271, 0.1958, 0.6341], ["O", 0.2724, 0.4411, 0.7731], ["Sc", 0.5984, 0.3572, 0.5626], ["Al", 0.8328, 0.2313, 0.6667], ["O", 0.9921, 0.4799, 0.7899], ["O", 0.2473, 0.5584, 0.8757], ["O", 0.1109, 0.5339, 0.5964], ["O", 0.6315, 0.0983, 0.5172], ["O", 0.2156, 0.3647, 0.9134], ["Sc", 0.5555, 0.6231, 0.6162], ["Al", 0.7946, 0.4342, 0.5258], ["O", 0.0478, 0.7555, 0.9354], ["O", 0.4561, 0.157, 0.7611], ["Sc", 0.5974, 0.6587, 0.8748], ["Al", 0.3805, 0.4874, 0.5855], ["Sc", 0.1216, 0.2052, 0.5506], ["Sc", 0.0813, 0.5863, 0.6494], ["O", 0.9162, 0.4576, 0.7252], ["Al", 0.5336, 0.2103, 0.724], ["O", 0.3952, 0.7512, 0.5152], ["O", 0.9146, 0.9803, 0.7826], ["O", 0.8985, 0.1403, 0.8886], ["O", 0.5396, 0.8029, 0.7152], ["O", 0.8094, 0.1454, 0.7765], ["Al", 0.0352, 0.5409, 0.7469], ["O", 0.6863, 0.4195, 0.9446], ["Sc", 0.8706, 0.4831, 0.6708], ["Al", 0.2423, 0.217, 0.6871], ["Sc", 0.039, 0.8569, 0.8922], ["O", 0.6749, 0.5044, 0.5285], ["Al", 0.5206, 0.8343, 0.6657], ["Sc", 0.3458, 0.285, 0.7579], ["O", 0.7594, 0.8108, 0.5676], ["O", 0.3396, 0.2106, 0.6506], ["Sc", 0.9307, 0.3286, 0.6001], ["O", 0.6319, 0.9782, 0.589], ["O", 0.3046, 0.5852, 0.7222], ["O", 0.4851, 0.9141, 0.7772], ["Sc", 0.2331, 0.0106, 0.7244], ["Sc", 0.7697, 0.8828, 0.8597], ["O", 0.7122, 0.9881, 0.7394], ["O", 0.2213, 0.5029, 0.6641], ["O", 0.6118, 0.5552, 0.75], ["Sc", 0.711, 0.6558, 0.5524], ["O", 0.2987, 0.3848, 0.598], ["Sc", 0.6305, 0.2832, 0.9282], ["O", 0.2863, 0.7282, 0.9175], ["Sc", 0.4552, 0.7841, 0.8142], ["Sc", 0.3634, 0.2393, 0.5961], ["O", 0.8588, 0.4219, 0.4815], ["O", 0.4527, 0.9716, 0.9126], ["Sc", 0.1431, 0.6568, 0.9047], ["Al", 0.5903, 0.4386, 0.8512], ["O", 0.7368, 0.1414, 0.6699], ["Sc", 0.8931, 0.7992, 0.5375], ["O", 0.5142, 0.4649, 0.5883], ["O", 0.1372, 0.3718, 0.844], ["Sc", 0.0276, 0.4572, 0.9524], ["O", 0.1178, 0.4471, 0.73], ["Sc", 0.758, 0.1776, 0.5427], ["Al", 0.1626, 0.4545, 0.8806], ["Al", 0.2467, 0.461, 0.714], ["O", 0.9213, 0.9094, 0.8615], ["O", 0.2966, 0.0163, 0.7848], ["O", 0.9048, 0.4356, 0.9853], ["O", 0.1139, 0.1334, 0.4968], ["O", 0.083, 0.3332, 0.5833], ["O", 0.2444, 0.2491, 0.8046], ["O", 0.7137, 0.1617, 0.9461], ["Al", 0.8092, 0.6646, 0.6405], ["O", 0.6213, 0.6902, 0.4917], ["O", 0.5222, 0.6679, 0.9309], ["Sc", 0.8672, 0.7058, 0.7375], ["O", 0.0194, 0.896, 0.5273], ["Sc", 0.2421, 0.8405, 0.6468], ["Sc", 0.1257, 0.7441, 0.7196], ["O", 0.7133, 0.0075, 0.8889], ["O", 0.6543, 0.2579, 0.7368], ["Sc", 0.6147, 0.0792, 0.6387], ["O", 0.3804, 0.5117, 0.9455]]}, "structure_after_r2scan": {"lattice_angstrom": [[13.113, 0.0, 0.0], [0.0, 13.113, 0.0], [0.0, 0.0, 34.845]], "sites_fractional": [["In", 0.0251, 0.9915, 0.4845], ["In", 0.2044, 0.2273, 0.4696], ["In", 0.9851, 0.4926, 0.4693], ["In", 0.2665, 0.7382, 0.4727], ["In", 0.507, 0.004, 0.4863], ["In", 0.7748, 0.2825, 0.4599], ["In", 0.5824, 0.526, 0.4765], ["In", 0.7264, 0.7688, 0.4574], ["Sb", 0.1146, 0.3753, 0.421], ["Sb", 0.3717, 0.1232, 0.4336], ["Sb", 0.1376, 0.8746, 0.428], ["Sb", 0.3891, 0.6037, 0.4295], ["Sb", 0.6259, 0.3821, 0.4182], ["Sb", 0.883, 0.1112, 0.4317], ["Sb", 0.5975, 0.8973, 0.4181], ["Sb", 0.8752, 0.637, 0.4243], ["In", 0.9924, 0.2417, 0.3773], ["In", 0.2555, 0.0033, 0.3788], ["In", 0.0072, 0.7569, 0.3777], ["In", 0.2521, 0.4994, 0.3776], ["In", 0.4874, 0.2411, 0.3783], ["In", 0.7519, 0.0036, 0.3777], ["In", 0.4904, 0.7423, 0.3773], ["In", 0.7596, 0.5098, 0.3749], ["Sb", 0.125, 0.125, 0.3293], ["Sb", 0.375, 0.375, 0.3293], ["Sb", 0.125, 0.625, 0.3293], ["Sb", 0.375, 0.875, 0.3293], ["Sb", 0.625, 0.125, 0.3293], ["Sb", 0.875, 0.375, 0.3293], ["Sb", 0.625, 0.625, 0.3293], ["Sb", 0.875, 0.875, 0.3293], ["In", 0.0, 0.0, 0.2822], ["In", 0.25, 0.25, 0.2822], ["In", 0.0, 0.5, 0.2822], ["In", 0.25, 0.75, 0.2822], ["In", 0.5, 0.0, 0.2822], ["In", 0.75, 0.25, 0.2822], ["In", 0.5, 0.5, 0.2822], ["In", 0.75, 0.75, 0.2822], ["Sb", 0.125, 0.375, 0.2352], ["Sb", 0.375, 0.125, 0.2352], ["Sb", 0.125, 0.875, 0.2352], ["Sb", 0.375, 0.625, 0.2352], ["Sb", 0.625, 0.375, 0.2352], ["Sb", 0.875, 0.125, 0.2352], ["Sb", 0.625, 0.875, 0.2352], ["Sb", 0.875, 0.625, 0.2352], ["In", 0.0, 0.25, 0.1882], ["In", 0.25, 0.0, 0.1882], ["In", 0.0, 0.75, 0.1882], ["In", 0.25, 0.5, 0.1882], ["In", 0.5, 0.25, 0.1882], ["In", 0.75, 0.0, 0.1882], ["In", 0.5, 0.75, 0.1882], ["In", 0.75, 0.5, 0.1882], ["Sb", 0.125, 0.125, 0.1411], ["Sb", 0.375, 0.375, 0.1411], ["Sb", 0.125, 0.625, 0.1411], ["Sb", 0.375, 0.875, 0.1411], ["Sb", 0.625, 0.125, 0.1411], ["Sb", 0.875, 0.375, 0.1411], ["Sb", 0.625, 0.625, 0.1411], ["Sb", 0.875, 0.875, 0.1411], ["In", 0.0064, 0.9915, 0.0923], ["In", 0.2491, 0.2483, 0.0944], ["In", 0.9938, 0.5072, 0.0941], ["In", 0.2562, 0.7462, 0.0917], ["In", 0.5081, 0.9903, 0.0903], ["In", 0.7416, 0.256, 0.0967], ["In", 0.5043, 0.4976, 0.0915], ["In", 0.7553, 0.7528, 0.0883], ["Sb", 0.1391, 0.3956, 0.0529], ["Sb", 0.3565, 0.1015, 0.0481], ["Sb", 0.1235, 0.8571, 0.041], ["Sb", 0.3906, 0.6325, 0.0421], ["Sb", 0.6087, 0.3512, 0.0461], ["Sb", 0.8783, 0.1389, 0.0525], ["Sb", 0.6369, 0.8812, 0.0326], ["Sb", 0.8724, 0.6165, 0.0404], ["In", 0.9822, 0.2937, 0.0142], ["In", 0.2178, 0.0043, 0.9939], ["In", 0.0424, 0.6935, 0.9937], ["In", 0.2752, 0.4994, 0.9945], ["In", 0.4288, 0.2522, 0.9999], ["In", 0.7595, 0.0474, 0.9958], ["In", 0.5517, 0.7053, 0.9879], ["In", 0.75, 0.4609, 0.9983], ["O", 0.8472, 0.6342, 0.5321], ["Al", 0.533, 0.1305, 0.5577], ["Sc", 0.9496, 0.8895, 0.6645], ["O", 0.9152, 0.5767, 0.6306], ["Sc", 0.1721, 0.0354, 0.619], ["Sc", 0.961, 0.5637, 0.5685], ["Sc", 0.3736, 0.3476, 0.9243], ["Sc", 0.5611, 0.0097, 0.8789], ["O", 0.5292, 0.4871, 0.8892], ["O", 0.4555, 0.669, 0.8578], ["O", 0.186, 0.7142, 0.5227], ["O", 0.862, 0.9484, 0.6229], ["O", 0.0427, 0.2933, 0.9572], ["Sc", 0.0054, 0.1134, 0.9367], ["O", 0.4748, 0.3183, 0.734], ["Sc", 0.9763, 0.0433, 0.8484], ["O", 0.5075, 0.3271, 0.9542], ["O", 0.4997, 0.5808, 0.6716], ["O", 0.0805, 0.7119, 0.8579], ["O", 0.0549, 0.9914, 0.9104], ["O", 0.9944, 0.7172, 0.5737], ["O", 0.2497, 0.148, 0.7365], ["O", 0.2133, 0.061, 0.674], ["O", 0.7156, 0.3025, 0.5193], ["Sc", 0.1634, 0.4338, 0.5493], ["O", 0.3616, 0.858, 0.8467], ["O", 0.8926, 0.0008, 0.702], ["O", 0.2711, 0.9915, 0.9375], ["O", 0.7637, 0.3591, 0.7772], ["O", 0.6035, 0.7416, 0.6434], ["O", 0.8057, 0.5781, 0.7759], ["Sc", 0.3827, 0.6026, 0.9018], ["O", 0.7606, 0.5845, 0.6837], ["Sc", 0.38, 0.82, 0.7308], ["O", 0.698, 0.7497, 0.8798], ["O", 0.4721, 0.2543, 0.5523], ["Sc", 0.1235, 0.3529, 0.7892], ["Sc", 0.1542, 0.3665, 0.6324], ["Al", 0.8567, 0.4531, 0.7739], ["Sc", 0.446, 0.9538, 0.5883], ["O", 0.2347, 0.1497, 0.5838], ["Sc", 0.5917, 0.3821, 0.7604], ["O", 0.1606, 0.689, 0.6669], ["O", 0.0651, 0.2365, 0.7523], ["O", 0.1143, 0.1197, 0.9823], ["Sc", 0.2759, 0.5805, 0.778], ["Sc", 0.1097, 0.7997, 0.5611], ["O", 0.643, 0.1989, 0.5829], ["O", 0.3489, 0.717, 0.7774], ["O", 0.2346, 0.7636, 0.5938], ["Al", 0.5208, 0.7456, 0.5206], ["O", 0.8879, 0.2101, 0.5624], ["O", 0.2239, 0.8347, 0.7148], ["Sc", 0.9525, 0.1055, 0.7529], ["Sc", 0.1918, 0.2364, 0.9553], ["Sc", 0.628, 0.8425, 0.762], ["Sc", 0.7305, 0.8574, 0.6235], ["O", 0.3054, 0.954, 0.617], ["O", 0.8364, 0.77, 0.6539], ["Al", 0.0052, 0.8849, 0.7651], ["Al", 0.1828, 0.0293, 0.8933], ["O", 0.5313, 0.3559, 0.8121], ["O", 0.348, 0.1869, 0.9462], ["Sc", 0.5547, 0.4891, 0.9475], ["O", 0.7197, 0.7333, 0.7385], ["O", 0.5602, 0.8714, 0.5167], ["Sc", 0.3305, 0.8565, 0.9031], ["O", 0.6012, 0.7174, 0.8011], ["Al", 0.7777, 0.9972, 0.7821], ["O", 0.1208, 0.6229, 0.7746], ["O", 0.9976, 0.6144, 0.7124], ["O", 0.3786, 0.7624, 0.6692], ["O", 0.4388, 0.0373, 0.5392], ["Al", 0.4301, 0.0233, 0.7881], ["O", 0.4887, 0.934, 0.645], ["O", 0.0035, 0.138, 0.8068], ["O", 0.7092, 0.6008, 0.6065], ["Al", 0.7976, 0.0707, 0.9159], ["O", 0.0089, 0.4132, 0.6566], ["O", 0.1313, 0.5616, 0.9725], ["O", 0.8725, 0.2283, 0.7169], ["Al", 0.384, 0.08, 0.9165], ["O", 0.5463, 0.6815, 0.5637], ["O", 0.809, 0.3392, 0.6494], ["O", 0.5193, 0.1185, 0.6842], ["O", 0.0955, 0.9, 0.6376], ["Sc", 0.2365, 0.2357, 0.8641], ["Sc", 0.3474, 0.6067, 0.6676], ["O", 0.1406, 0.1621, 0.9057], ["O", 0.1237, 0.2538, 0.6696], ["O", 0.5011, 0.066, 0.8303], ["Sc", 0.3877, 0.0476, 0.6646], ["O", 0.9951, 0.8216, 0.7185], ["Sc", 0.9129, 0.0698, 0.5934], ["O", 0.6255, 0.5665, 0.991], ["O", 0.9441, 0.7479, 0.7839], ["O", 0.472, 0.1009, 0.6055], ["O", 0.5158, 0.1427, 0.9009], ["Sc", 0.6204, 0.6395, 0.7047], ["O", 0.0474, 0.5065, 0.5226], ["O", 0.6541, 0.5318, 0.8324], ["O", 0.8129, 0.0257, 0.5501], ["O", 0.3003, 0.5157, 0.5458], ["O", 0.3031, 0.0879, 0.8754], ["O", 0.8636, 0.4322, 0.5673], ["Al", 0.0578, 0.7151, 0.8082], ["Sc", 0.018, 0.3139, 0.7064], ["O", 0.3743, 0.9628, 0.7121], ["O", 0.1908, 0.3038, 0.5207], ["O", 0.1157, 0.8313, 0.7916], ["Sc", 0.2258, 0.9049, 0.8244], ["O", 0.0577, 0.0618, 0.5802], ["O", 0.0804, 0.0046, 0.7513], ["O", 0.6773, 0.9372, 0.6669], ["O", 0.3757, 0.5931, 0.6094], ["Sc", 0.501, 0.2215, 0.8477], ["O", 0.2822, 0.3218, 0.7095], ["O", 0.8743, 0.0268, 0.9552], ["Sc", 0.6969, 0.9309, 0.539], ["O", 0.2965, 0.34, 0.9854], ["Sc", 0.1516, 0.116, 0.7881], ["O", 0.6234, 0.3021, 0.8725], ["O", 0.1348, 0.0298, 0.8402], ["Al", 0.6729, 0.6038, 0.7884], ["Al", 0.7596, 0.0069, 0.6962], ["O", 0.1912, 0.885, 0.8821], ["O", 0.3805, 0.2918, 0.8701], ["O", 0.7066, 0.9166, 0.812], ["O", 0.0619, 0.5047, 0.9029], ["Sc", 0.3049, 0.6679, 0.5583], ["O", 0.7957, 0.8564, 0.4977], ["Al", 0.7722, 0.2399, 0.754], ["O", 0.9219, 0.1799, 0.6359], ["O", 0.2639, 0.4267, 0.7746], ["Sc", 0.5891, 0.3413, 0.5621], ["Al", 0.8256, 0.2138, 0.6679], ["O", 0.9861, 0.4602, 0.791], ["O", 0.2495, 0.5438, 0.8767], ["O", 0.1031, 0.518, 0.597], ["O", 0.6236, 0.0843, 0.519], ["O", 0.2197, 0.3507, 0.9135], ["Sc", 0.5478, 0.6064, 0.6161], ["Al", 0.7873, 0.4204, 0.5267], ["O", 0.0495, 0.7409, 0.9368], ["O", 0.4509, 0.1402, 0.7631], ["Sc", 0.5993, 0.6424, 0.8732], ["Al", 0.3729, 0.4711, 0.5858], ["Sc", 0.1143, 0.1891, 0.5529], ["Sc", 0.0733, 0.5681, 0.6498], ["O", 0.9094, 0.4382, 0.7262], ["Al", 0.5275, 0.1927, 0.7256], ["O", 0.3887, 0.7404, 0.5154], ["O", 0.9088, 0.9643, 0.7854], ["O", 0.8994, 0.1242, 0.89], ["O", 0.532, 0.7837, 0.7159], ["O", 0.8033, 0.1283, 0.7781], ["Al", 0.027, 0.5227, 0.748], ["O", 0.6893, 0.405, 0.9453], ["Sc", 0.863, 0.4657, 0.6721], ["Al", 0.2368, 0.2011, 0.6889], ["Sc", 0.0395, 0.8425, 0.8938], ["O", 0.6676, 0.4902, 0.5287], ["Al", 0.511, 0.8156, 0.6666], ["Sc", 0.3394, 0.2684, 0.759], ["O", 0.751, 0.7962, 0.5679], ["O", 0.3362, 0.1961, 0.653], ["Sc", 0.9228, 0.3137, 0.6019], ["O", 0.6229, 0.9618, 0.5902], ["O", 0.2954, 0.5697, 0.7228], ["O", 0.4795, 0.8959, 0.778], ["Sc", 0.2258, 0.9922, 0.7254], ["Sc", 0.7704, 0.8648, 0.8602], ["O", 0.7077, 0.9688, 0.7408], ["O", 0.2129, 0.4855, 0.665], ["O", 0.6081, 0.5388, 0.7501], ["Sc", 0.7027, 0.6429, 0.5523], ["O", 0.2918, 0.3695, 0.5991], ["Sc", 0.6339, 0.2681, 0.9278], ["O", 0.2885, 0.7136, 0.9193], ["Sc", 0.451, 0.7673, 0.8148], ["Sc", 0.3568, 0.2237, 0.5982], ["O", 0.8525, 0.4109, 0.4825], ["O", 0.4532, 0.9569, 0.913], ["Sc", 0.1459, 0.6433, 0.9056], ["Al", 0.591, 0.4218, 0.8508], ["O", 0.7306, 0.1227, 0.6706], ["Sc", 0.8853, 0.7853, 0.538], ["O", 0.5066, 0.4493, 0.5882], ["O", 0.1357, 0.3571, 0.8453], ["Sc", 0.0287, 0.4469, 0.9533], ["O", 0.1099, 0.4303, 0.7306], ["Sc", 0.7508, 0.1631, 0.5438], ["Al", 0.1646, 0.4404, 0.8812], ["Al", 0.2383, 0.445, 0.7148], ["O", 0.9208, 0.8945, 0.8639], ["O", 0.292, 0.9978, 0.7858], ["O", 0.9061, 0.4237, 0.9866], ["O", 0.1073, 0.1211, 0.498], ["O", 0.0747, 0.3175, 0.5844], ["O", 0.2386, 0.2326, 0.8054], ["O", 0.7151, 0.1455, 0.9468], ["Al", 0.8016, 0.6461, 0.6407], ["O", 0.6173, 0.6773, 0.4923], ["O", 0.5269, 0.651, 0.9314], ["Sc", 0.8645, 0.6936, 0.7383], ["O", 0.0135, 0.8796, 0.5255], ["Sc", 0.2312, 0.8215, 0.6473], ["Sc", 0.1166, 0.7264, 0.7206], ["O", 0.7149, 0.9893, 0.8905], ["O", 0.6486, 0.24, 0.7374], ["Sc", 0.6068, 0.0602, 0.6407], ["O", 0.3838, 0.4964, 0.9462]]}, "definitions": "The barrier for holes is the channel's valence edge less the insulator's, and that for electrons is the insulator's conduction edge less the channel's. By our own rule, the glass's valence edge passes over one filled level for every 20 anions, which in oxides usually puts it 0.2 to 0.7 eV under the highest, and with nitrogen can put it further. Its conduction edge passes over up to as many empty levels that are spread over fewer than ten atoms.", "notes_on_the_results": {"caveats": ["The channel has next to no gap in this calculation, and any that the real one has would lower the barrier for electrons."]}, "run_times": ["r²SCAN and HSE06 on the channel's crystal in our DFT code (8 atoms): 59 s on 16 vCPUs (AMD EPYC).", "melt, quench and vibrations of the glass with PET-MAD, 6 runs (110 atoms): 3,512 to 3,776 s each on 4 vCPUs (AMD EPYC).", "r²SCAN relaxation of the glass in our DFT code, 6 runs (110 atoms): 151 to 468 s each on 16 vCPUs (AMD EPYC).", "levels of the glass in our DFT code, once with HSE06 and twice with dielectric-dependent PBE0, 6 runs (110 atoms): 297 to 659 s each on 16 vCPUs (AMD EPYC, Intel Xeon).", "melt and quench of the insulator on the channel with PET-MAD, 10 runs (300 atoms): 729 to 1,687 s each on 16 vCPUs (AMD EPYC, Intel Xeon).", "r²SCAN relaxation of the stack in our DFT code, 10 runs (300 atoms): 378 to 933 s each on 16 vCPUs (AMD EPYC, Intel Xeon)."]}